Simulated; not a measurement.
{"formula": "SmMoO4Cl", "space_group": "C2/m", "property": "electronic permittivity and Born charges", "method": {"name": "HSE06 perturbation theory, with the ions held, on the structure from r²SCAN", "program": "our DFT code", "known_error": "In our tests of HSE06 on 19 crystals without moments, the electronic permittivity was typically 2% from the measured one, and at worst 35% too low, but no tested crystal had 4f in the core."}, "notes": ["The indices and the reflectance, at normal incidence, hold well below the gap and above the vibrations, and the polarisability is by Clausius and Mossotti's relation. A single permittivity is a mean over directions, and the single index and the reflectance follow from the mean electronic permittivity. The principal indices are listed lowest first, and the birefringence is their spread.", "Tensors have x along a and y in the plane of a and b, and a Born tensor is that of the atom at its site's listed position, with a row for each direction of the field. An element's sites are numbered in the structure's order.", "The structure's stability wasn't tested in HSE06.", "The remaining notes are on the crystal's structure and ground state.", "Sm is calculated as trivalent, with its 4f electrons held in the core, so their moment and levels are left out. Its PAW file is pslibrary's, regenerated with an added f projector that was set by agreement with VASP.", "Sm's empty 4f level may really lie below the conduction band, and narrow the gap.", "The gap in r²SCAN is usually too narrow, unless a real 4f level lies inside it."], "structure": {"cell": {"a": 10.383, "b": 7.38, "c": 6.918, "beta": 106.84}, "sites": [["Sm", "4i", 0.2229, 0, 0.1125], ["Mo", "4i", 0.3626, 0, 0.7324], ["O", "4i", 0.2947, 0, 0.4709], ["O", "4i", 0.4617, 0, 0.2053], ["O", "8j", 0.1969, 0.3142, 0.1513], ["Cl", "4i", 0.0104, 0, 0.7621]], "relaxed_in": "r²SCAN", "starting_structure": "a calculated one from the Materials Project"}, "values": {"electronic_permittivity": 3.3, "refractive_index": 1.82, "principal_refractive_indices": [1.748, 1.839, 1.857], "birefringence": 0.109, "reflectance_below_the_gap": 0.084, "electronic_polarisability_Å3_per_formula_unit": 13.1, "electronic_permittivity_tensor": [[3.44, 0, 0.02], [0, 3.06, 0], [0.02, 0, 3.39]], "born_charges_e": [{"site": "Sm", "mean": 4.55, "tensor": [[4.86, 0, 0.09], [0, 4.26, 0], [0.02, 0, 4.54]]}, {"site": "Mo", "mean": 4.46, "tensor": [[4.6, 0, 0.01], [0, 4.02, 0], [-0.11, 0, 4.77]]}, {"site": "O1", "mean": -1.86, "tensor": [[-0.72, 0, -0.28], [0, -0.67, 0], [-0.33, 0, -4.21]]}, {"site": "O2", "mean": -1.86, "tensor": [[-3.87, 0, -0.91], [0, -0.67, 0], [-0.67, 0, -1.04]]}, {"site": "O3", "mean": -2.05, "tensor": [[-1.6, 0.87, 0.65], [0.9, -3.11, -0.86], [0.7, -0.66, -1.43]]}, {"site": "Cl", "mean": -1.21, "tensor": [[-1.68, 0, -0.21], [0, -0.74, 0], [-0.31, 0, -1.2]]}]}, "ground_state": {"method": "r²SCAN", "program": "our DFT code", "energy_above_hull_meV_per_atom": 0, "magnetic_order_without_4f_moments": "none"}, "run_times": {"this_property": ["Our DFT code, HSE06 single point (14 atoms, 12 k-points): 21 s on 16 vCPUs (AMD EPYC).", "Our DFT code, HSE06 DFPT permittivity and Born charges with their ground state (14 atoms, 12 k-points): 3.2 min on 16 vCPUs (Intel Xeon).", "Together these used 58 vCPU-minutes."]}}